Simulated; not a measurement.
{"formula": "LaY", "space_group": "R3m", "property": "a calculation that gave no result", "of": {"calculation": "magnetocrystalline anisotropy", "settings": {"functional": "r2SCAN", "self-consistent": false}}, "method": {"name": "magnetocrystalline anisotropy, for the crystal as relaxed in r²SCAN", "program": "dft"}, "notes": ["The remaining notes are on the crystal's structure and ground state.", "r²SCAN can give a metal moments that are too large, or that the real one lacks, and can choose the wrong order."], "structure": {"cell": {"a": 3.721, "c": 53.645}, "sites": [["La", "3a", 0, 0, 0], ["La", "3a", 0, 0, 0.111], ["La", "3a", 0, 0, 0.5026], ["Y", "3a", 0, 0, 0.3883], ["Y", "3a", 0, 0, 0.6115], ["Y", "3a", 0, 0, 0.891]], "relaxed_in": "r²SCAN", "starting_structure": "a calculated one from the Materials Project"}, "ground_state": {"method": "r²SCAN", "program": "dft", "energy_above_hull_meV_per_atom": 2, "magnetic_order": "ferrimagnetic"}, "notes_on_the_results": {"notes": ["The anisotropy is not settled, since the spins' response to spin–orbit coupling could not be solved."]}, "run_times": {"this_calculation": ["r²SCAN single point with force-theorem magnetic anisotropy, stopped by an error, 2 runs (6 atoms, 200 k-points, spin-polarised): 76 to 86 s each on 16 vCPUs (AMD EPYC)."]}}